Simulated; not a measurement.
{"material": "amorphous Sb₃₃Se₃₆Te₃₁", "nominal_atomic_percent": {"Sb": 33.0, "Se": 36.0, "Te": 31.0}, "how_its_cells_were_made": "A learned potential (a NEP) cooled 6 melts of about 100 atoms (starting temperature 1200 K) at 0.7 K/ps, under 0.3 GPa, and another, PET-MAD, annealed them. VASP, in r²SCAN+rVV10 without spin, then relaxed each glass's atoms and volume at 0 K. The melts were cooled under a load, which was chosen to bring six trial glasses near their measured densities. So fast a quench leaves more disorder than a real glass has, and the composition may really crystallise or unmix.", "cell": "Number 2 of 6. One cell's values scatter about the glass's.", "atoms_in_the_cell": {"Sb": 34, "Se": 37, "Te": 32}, "structure": {"method": "A learned potential's quench, last relaxed in r²SCAN+rVV10 by our DFT code.", "cubic_cell_side_angstrom": 14.927, "positions_angstrom": {"Sb": [[5.42, 2.77, 11.28], [0.29, 8.19, 0.04], [9.18, 7.83, 8.08], [8.13, 0.33, 12.98], [9.77, 8.69, 1.58], [1.11, 2.85, 2.59], [4.59, 4.27, 4.04], [6.85, 11.04, 7.48], [5.78, 8.14, 0.11], [5.64, 12.77, 3.23], [7.53, 11.55, 14.75], [5.15, 1.38, 1.43], [10.95, 0.13, 5.69], [13.05, 11.25, 2.79], [6.94, 4.49, 8.19], [14.33, 2.23, 7.0], [9.28, 5.54, 11.49], [9.96, 13.77, 2.38], [1.36, 6.01, 4.66], [9.26, 0.2, 9.14], [0.43, 9.72, 6.6], [1.2, 5.26, 12.36], [1.75, 1.37, 12.26], [4.8, 1.98, 6.49], [1.16, 13.47, 5.81], [12.7, 3.91, 14.01], [14.83, 8.73, 11.14], [13.48, 11.95, 13.44], [9.42, 11.64, 10.91], [12.26, 7.32, 4.54], [5.24, 7.68, 6.72], [13.31, 1.81, 10.87], [14.5, 12.93, 9.43], [8.68, 4.86, 0.66]], "Se": [[6.11, 5.62, 14.22], [0.11, 13.74, 11.8], [3.73, 6.8, 3.74], [11.06, 13.43, 9.97], [0.32, 3.36, 14.27], [7.79, 9.12, 13.77], [7.07, 14.26, 1.66], [9.9, 1.18, 3.6], [9.26, 1.83, 11.17], [9.32, 10.61, 7.92], [1.2, 10.79, 9.41], [3.39, 3.46, 12.83], [1.34, 14.49, 8.21], [12.73, 10.0, 0.54], [12.62, 13.65, 1.86], [6.75, 5.71, 5.86], [8.0, 6.86, 2.26], [10.57, 9.22, 4.1], [13.22, 4.46, 6.02], [0.76, 2.61, 10.14], [10.37, 12.7, 4.83], [1.8, 3.2, 5.09], [6.63, 7.9, 8.94], [6.58, 2.34, 13.69], [0.23, 5.3, 2.45], [6.55, 9.48, 5.38], [7.34, 2.19, 7.13], [3.46, 3.63, 1.67], [9.89, 7.91, 10.61], [12.52, 4.25, 11.42], [13.99, 11.91, 6.17], [2.42, 6.6, 14.32], [8.16, 10.9, 2.25], [2.84, 0.04, 14.91], [10.13, 6.36, 13.81], [12.31, 1.46, 8.5], [13.85, 7.03, 13.0]], "Te": [[9.77, 1.39, 0.17], [9.88, 4.65, 8.39], [3.96, 0.1, 10.88], [12.33, 1.08, 14.22], [3.97, 13.16, 13.15], [0.8, 5.99, 8.31], [6.96, 3.2, 2.87], [7.24, 13.39, 10.13], [3.86, 8.6, 12.83], [4.71, 14.2, 7.36], [6.34, 5.93, 11.7], [7.08, 13.52, 6.0], [3.82, 3.67, 8.53], [2.87, 11.09, 5.83], [14.84, 8.64, 3.91], [10.7, 4.37, 5.64], [1.03, 10.46, 13.32], [3.89, 0.08, 3.67], [4.44, 11.43, 0.72], [11.12, 4.17, 2.33], [12.07, 6.67, 1.61], [2.56, 9.77, 1.99], [10.0, 12.46, 13.67], [12.51, 10.49, 11.21], [3.77, 11.04, 8.93], [5.15, 10.88, 11.47], [13.22, 6.85, 9.13], [1.07, 12.1, 2.65], [2.55, 7.09, 10.25], [0.51, 14.09, 0.69], [13.66, 0.58, 4.78], [12.31, 8.79, 7.34]]}}, "density": {"method": "The volume that VASP's r²SCAN+rVV10 gave after the learned potential's quench.", "known_error": "It was about 4% under the measured density in 32 chalcogenide glasses and films.", "g_per_cm3": 5.56}, "thermal_conductivity": {"method": "Calculated by the harmonic theory of Allen and Feldman, in r²SCAN+rVV10 without spin, by our plane-wave PAW DFT code. That relaxed the cell's atoms again at its volume, to 0.003 eV/Å, and found its force constants by perturbation theory, at 300 eV and Γ. They were interpolated to 4×4×4 wavevectors, with the long-ranged forces of the Born charges. A mode's diffusivity sums its couplings to the others by the heat flux, and we gave that sum's delta function a Gaussian's standard deviation of 0.29 meV, which is four spacings of the lower half of the modes. The modes have Bose–Einstein statistics, and the structure is frozen at every temperature. Anharmonicity, the long free paths of sound waves, any electrons' heat and a film's interfaces are left out.", "known_error": "It usually reads low, and it failed its check on changes. For about 35 chalcogenide glasses and films at room temperature, it gave a median of about 0.75 of the measured value, and 0.6 to 1.15 for eight in ten. Most bulk selenides read about 0.7, as did Ge₂Sb₂Te₅, the best-measured film, while one laboratory's films and two Te-rich glasses mostly read high. It followed the changes among bulk Ge–Ga–Se glasses, but among like tellurides it did worse than assuming none. Other temperatures are unchecked, and many such glasses soften or crystallise below 600 K.", "at_300_k_w_per_m_k": 0.178, "along_x_y_and_z_at_300_k_w_per_m_k": [0.165, 0.191, 0.178], "by_temperature_w_per_m_k": {"100 K": 0.163, "150 K": 0.172, "200 K": 0.175, "250 K": 0.177, "300 K": 0.178, "400 K": 0.179, "500 K": 0.179, "600 K": 0.18}}, "run_times": ["r²SCAN+rVV10 relaxation, perturbation theory with a field and Allen–Feldman sums in our DFT code (103 atoms): 3,268 s on 16 vCPUs (AMD EPYC)."]}